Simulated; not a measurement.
{"kind": "the pinning of a ferroelectric domain wall by a point defect", "material": "HfO₂", "phase": "the polar orthorhombic phase (Pca2₁), with its long axis a, its polar and spacer layers of oxygen stacked along b, and its polar axis c. Its non-polar parent is taken as the cubic fluorite", "condition": "on its own relaxed lattice", "wall": "180° wall on (010), with the tetragonal pattern reversed and the polar layers in register, which is locally Pbca", "domains": "B is A under the operation (a,b,−c) about a cation's site of the cubic fluorite. The tetragonal pattern is the oxygen columns' alternating shift along a.", "route": "As the wall moves, the threefold oxygens pass through the cations' plane, into the next tetrahedron along c. A layer that is half switched shears towards the monoclinic phase, and isn't counted as a form of this wall.", "defect": "Y in place of Hf paired with a vacancy of O, with a charge of +1", "site": "at (0, 0, 0) and (−0.25, −0.25, 0.25) of the non-polar parent's cell. The oxygen's site has 3 cation neighbours in A and 3 in B", "method": "Plane-wave PAW DFT at 0 K, with no applied field and no zero-point energy, in our DFT code, whose builds are named with the runs below. The main method is r²SCAN+rVV10, on whose forces the structures were relaxed. The periodic cell has 168 sites and two walls, and is 35 Å long. Its vectors are held at the clean cell's, midway through a step. The defect repeats every 7.3 Å along the wall, one to 53 Å², and every energy is for that area. A uniform background balances its charge, with no correction. Its images make a charged sheet, whose field can attract a wall that is more polarisable than a domain. One wall was put at 4 places, 5.0 Å apart. At each, the defect began on its own site, wherever the switching had carried that, and its diffusion wasn't searched. Deep in a domain the defect lies 11.9 Å or more from either wall. Each time DFT relaxed it, the learned potential PET-MAD then relaxed 11 shaken copies, and DFT tried the lowest other forms that it found, and those from the wall's other places, if any. PET-MAD also relaxed up to 24 starts each time with one nearby oxygen moved by about 1 Å. DFT tried up to three low forms from those, and any like forms from the other places, short of a hop, which lowered none of the structures. Switching carries one part of the defect along, and a wall that leaves it behind wasn't calculated. A wall's stated distance leaves out any slide or lean of under a fifth of a step. At its lowest place, the host's moves and any empty site count from a clean cell whose wall lies only about there, which can shift them by 0.1 Å or more. A climbing elastic band joins each place to the next. It began on the clean wall's path, and on another too where PET-MAD found a lower one from other orders of the moving rows. Those bands passed a lower form, which was relaxed as a further place, without shaken copies. Its band was split there, and the parts were relaxed again. The values in r²SCAN, PBEsol, LDA and HSE06 are single points on the main method's structures, stretched to each one's own lattice, which tend to agree better than separate relaxations would. Our DFT code's energies are on a shifted 2×2×1 k-mesh, at a cutoff of 540 eV (510 in HSE06). Its search for lower electronic states was on for each of those points, which were closed shells, without spin.", "numerical_checks": "For 55 cases in AlN, GaN and ZnO, a cell of 1.5 or 2 times the area, with longer columns, changed 54 bindings by 0.012 eV on average (7% of their mean size, and 0.15 eV at most, though some under 0.04 eV rose by half or more), and one by 0.22 eV, or 46% (GaN's N vacancy with a charge of +3, which took another form in the wider cell). But the barrier through the defect, less the clean wall's, fell in 46 of the 47 that have one, on average by about 100% of its mean size, and in nine enough to change its sign. For three defects in PbTiO₃, at 2.25 times the area, those two changes were 27% and 87%. For six at HfO₂'s Pbca wall, at twice the area, they were 7% and 104%, and for a charged vacancy the second changed sign. At another of HfO₂'s (010) walls three bindings fell by 8 to 38%, most for a charged vacancy that had held the wall partway through a step. So barriers, and such bindings, hold only for the cell that is named. Other walls of fluorites, and the niobates, hadn't been compared so. In 16 cases VASP's bindings on the same structures differed by 4% on average. Three times as many shaken copies changed none of 15 defects in AlN, HfO₂ and PbTiO₃ by over 1 meV, but shakes can miss a lower form altogether. Only fluorites can have had such starts, and the method says if they did. ", "lab_check": "No measured wall energy, barrier or binding energy was found for HfO₂ or ZrO₂, so these values are unchecked. Of the first twelve 180° walls calculated in Hf₀.₅Zr₀.₅O₂, the main method's lowest is the one that is locally Pbca, which is the one that has been imaged (PMC8814215). That is a weak test, since earlier calculations agree. A preprint's line scans find more La at two of HfO₂'s walls than in the domains (arXiv:2603.15041), and our mark, set beforehand, was that La paired with a vacancy binds by over 0.05 eV at more than half of the walls. It does so at four of the six that were calculated, one of them by only 0.07 eV, and the other two give no binding, since the vacancy hops. That too is weak, as it tests only a sign, and our rule for telling a hop was settled after those runs.", "doubts": ["Some of these results are doubtful; see the notes after them."], "frame": "The wall lies in the xy plane, with the domain A above it and B below, and a step moves it upwards, so that B grows. From the non-polar parent, A's cations are shifted against its anions towards +x, and B's towards −x, and at a 90° wall both towards +z as well. A row is a line of atoms along x.", "energy_deep_in_B_less_that_deep_in_A_eV": {"r²SCAN+rVV10": 0.0, "r²SCAN": 0.0, "PBEsol": 0.0, "LDA": 0.0, "HSE06": 0.001}, "clean_wall's_barrier_eV": {"r²SCAN+rVV10": 0.826, "r²SCAN": 0.856, "PBEsol": 0.806, "LDA": 0.84, "HSE06": 0.93}, "as_the_wall_passes": {"states": ["defect deep in A", "wall 8.1 Å below the pair's middle", "top of band 1", "wall 3.1 Å below the pair's middle", "top of band 2", "wall 1.9 Å above the pair's middle, after a hop", "top of band 3", "wall 1.9 Å above the pair's middle", "top of band 4", "wall 6.9 Å above the pair's middle", "defect deep in B"], "energies_eV": {"r²SCAN+rVV10": [0.0, 0.025, 1.071, 0.103, 0.787, -0.119, 0.439, 0.015, 0.898, 0.004, 0.0], "r²SCAN": [0.0, 0.027, 1.113, 0.088, 0.817, -0.125, 0.433, 0.006, 0.923, 0.004, 0.0], "PBEsol": [0.0, 0.024, 1.031, 0.102, 0.786, -0.097, 0.417, 0.011, 0.866, 0.003, 0.0], "LDA": [0.0, 0.022, 1.053, 0.126, 0.82, -0.116, 0.437, 0.018, 0.901, 0.003, 0.0], "HSE06": [0.0, 0.03, 1.194, 0.089, 0.903, -0.17, 0.442, 0.002, 0.988, 0.004, 0.001]}}, "in_r²SCAN+rVV10": {"clean_wall_energy_mJ_per_m2": -39, "single_domain": {"lattice_Å": {"a": 5.231, "b": 5.018, "c": 5.043}, "change_of_polarisation_as_the_wall_passes_by_Berry_phases_µC_per_cm2": 136.1}, "deep_in_A": {"Y in place of Hf": {"distances_to_the_nearest_counter_ions_Å": [2.17, 2.2, 2.25, 2.26, 2.27, 2.27, 2.93, 3.44], "Bader_charge": 2.22}, "a vacancy of O": {"distances_of_the_nearest_counter_ions_from_the_empty_site_Å": [2.09, 2.31, 2.33, 3.27]}, "from_the_first_part_to_the_second_Å": [0.77, -0.85, -1.75], "furthest_move_of_a_host_atom": "O, by 0.37 Å"}, "deep_in_B": {"Y in place of Hf": {"distances_to_the_nearest_counter_ions_Å": [2.17, 2.2, 2.25, 2.26, 2.27, 2.27, 2.93, 3.44], "Bader_charge": 2.22}, "a vacancy of O": {"distances_of_the_nearest_counter_ions_from_the_empty_site_Å": [2.1, 2.31, 2.33, 3.27]}, "from_the_first_part_to_the_second_Å": [-0.77, -0.85, -1.75], "furthest_move_of_a_host_atom": "O, by 0.36 Å"}, "at_the_lowest_of_the_wall's_places": {"note": "The defect has left its named site here."}}, "from_the_last_filled_level_to_the_first_empty_one_on_the_k-mesh_deep_in_A_deep_in_B_and_at_the_lowest_place_eV": {"about": "The charged sheet bends the bands across this cell, which can narrow these by 1 eV or more, and in a squat cell its images can widen them. So they're neither the crystal's gap nor a lone defect's level.", "r²SCAN+rVV10": [3.57, 3.57, 4.35], "HSE06": [4.61, 4.61, 5.41], "with_the_walls_and_no_defect": {"r²SCAN+rVV10": 5.1, "HSE06": 6.25}}, "structure_in_r²SCAN+rVV10": {"about": "The atoms within 3.9 Å of the first-named part of the defect at the lowest of the wall's places, in Å from it. It has hopped there, and a vacancy's centre is still its old site.", "atoms": ["Y 0.000 0.000 0.000", "O -1.314 -1.373 1.191", "O 1.283 1.238 1.452", "O 1.222 -1.555 1.184", "O -1.344 1.225 1.430", "O -1.125 1.665 -1.219", "O -1.446 -1.220 -1.431", "O 1.622 1.253 -1.244", "O 1.458 -1.610 -1.397", "Hf 2.441 -0.313 2.477", "Hf -2.637 2.311 0.155", "Hf 2.637 2.369 0.204", "Hf -0.092 -2.453 -2.575", "Hf -0.059 2.647 2.404", "Hf -2.580 -0.269 2.463", "Hf -0.066 -2.549 2.512", "O 0.611 -0.791 3.445", "Hf -2.472 0.052 -2.604", "Hf 2.514 -0.129 -2.574", "O -3.437 0.647 -0.954", "O -0.748 -3.521 -0.914", "Hf -2.407 -2.863 0.204", "Hf -0.120 2.660 -2.673", "Hf 2.406 -2.920 0.155"]}, "notes_on_the_results": {"doubts": ["In 1 of the 11 states, which are marked below, an atom has entered the vacancy's cage of counter-ions or gone over halfway to its site, or lies over 1.8 Å off the clean wall's path. Their energies include that hop, so no binding, barrier or difference between the domains is given that would rest on them."]}, "run_times": ["r²SCAN+rVV10 relaxation of the unit cell in our DFT code, with starts or steps proposed by the learned potential PET-MAD, and its Berry phases (12 atoms): 73 s on 8 vCPUs (AMD EPYC).", "r²SCAN+rVV10 relaxations and elastic bands of a clean wall in our DFT code, with starts or steps proposed by the learned potential PET-MAD (84 atoms): 2,595 s on 8 vCPUs (AMD EPYC).", "r²SCAN+rVV10 single points in our DFT code, with a search for lower electronic states, 2 runs (84 to 168 atoms): 558 to 1,245 s each on 8 vCPUs (AMD EPYC).", "r²SCAN+rVV10 relaxations and elastic bands of the clean wall in the defect's cell, in our DFT code, with starts or steps proposed by the learned potential PET-MAD (168 atoms): 2,444 s on 16 vCPUs (AMD EPYC).", "r²SCAN+rVV10 relaxations of the defect with the wall at one place, in our DFT code, with starts or steps proposed by the learned potential PET-MAD, 7 runs (167 atoms): 193 to 496 s each on 16 vCPUs (AMD EPYC, Intel Xeon).", "r²SCAN+rVV10 relaxations in our DFT code, where the defect's forms at the wall's places differed, from each other's, 2 runs (167 atoms): 9 to 338 s each on 16 vCPUs (AMD EPYC).", "a search by the learned potential PET-MAD for forms of the defect with one anion moved far, and r²SCAN+rVV10 relaxations in our DFT code of any low ones, 6 runs: 249 to 446 s each on 16 vCPUs (AMD EPYC, Intel Xeon).", "r²SCAN+rVV10 elastic bands of one step of the wall, in our DFT code, with starts or steps proposed by the learned potential PET-MAD, 3 runs (167 atoms): 954 to 1,447 s each on 16 vCPUs (AMD EPYC).", "r²SCAN+rVV10 elastic band in our DFT code, repeated with more images, with starts or steps proposed by the learned potential PET-MAD, 2 runs (167 atoms): 613 to 1,255 s each on 16 vCPUs (AMD EPYC).", "r²SCAN relaxation of the unit cell in our DFT code, with starts or steps proposed by the learned potential PET-MAD, and its Berry phases (12 atoms): 61 s on 8 vCPUs (AMD EPYC).", "r²SCAN single points in our DFT code, with a search for lower electronic states (168 atoms): 1,211 s on 8 vCPUs (AMD EPYC).", "PBEsol relaxation of the unit cell in our DFT code, with starts or steps proposed by the learned potential PET-MAD, and its Berry phases (12 atoms): 63 s on 8 vCPUs (AMD EPYC).", "PBEsol single points in our DFT code, with a search for lower electronic states (168 atoms): 417 s on 8 vCPUs (AMD EPYC).", "LDA relaxation of the unit cell in our DFT code, with starts or steps proposed by the learned potential PET-MAD, and its Berry phases (12 atoms): 55 s on 8 vCPUs (AMD EPYC).", "LDA single points in our DFT code, with a search for lower electronic states (168 atoms): 275 s on 8 vCPUs (AMD EPYC).", "HSE06 relaxation of the unit cell in our DFT code, with starts or steps proposed by the learned potential PET-MAD (12 atoms): 63 s on 8 vCPUs (AMD EPYC).", "HSE06 single points in our DFT code, with a search for lower electronic states (168 atoms): 107 s on one H200.", "r²SCAN+rVV10 single points in our DFT code, with a search for lower electronic states (167 atoms): 5,966 s on 16 vCPUs (Intel Xeon).", "r²SCAN single points in our DFT code, with a search for lower electronic states (167 atoms): 1,594 s on 16 vCPUs (AMD EPYC).", "PBEsol single points in our DFT code, with a search for lower electronic states (167 atoms): 410 s on 16 vCPUs (AMD EPYC).", "LDA single points in our DFT code, with a search for lower electronic states (167 atoms): 1,594 s on 16 vCPUs (Intel Xeon).", "HSE06 single points in our DFT code, with a search for lower electronic states (167 atoms): 19,201 s on 16 vCPUs (Intel Xeon 6975P-C)."]}